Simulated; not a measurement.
{"material": "amorphous ZrO₂ on Ge₇Sn", "family": "amorphous insulators on silicon, germanium and other cubic channels", "design": {"channel": "Ge7Sn", "host": "Zr", "guest": null, "share": 0.1, "nitrogen": 0}, "what": "one periodic stack of amorphous ZrO₂ and Ge₇Sn(001), with two interfaces", "formula": "Sn12Zr43Ge76O102", "method": "A stack is periodic, with two abrupt interfaces on Ge₇Sn(001), and has no native oxide, interlayer, hydrogen or fixed charge. The insulator has just enough extra anions to take the electrons of the faces' cut bonds. The channel is an unstrained, ordered cell of eight atoms, and not a random alloy. The insulator was melted and quenched between the faces by the learned potential PET-MAD, with every mass set to 25 u, under restraints that keep the channel whole, its back bonds free of anions, the anions apart and the film unpolarised. Then r²SCAN relaxed it for up to about eight steps at one k-point, with the channel's inner planes held, and lined up the two sides by the potentials at their atoms. The insulator's edges are medians over 6 cells of the glass alone, which PET-MAD quenched and r²SCAN relaxed. They are from PBE0 with 1/ε∞ of exact exchange, in one snapshot of PET-MAD's zero-point and 300 K vibrations. The channel's edges are HSE06's at r²SCAN's lattice, with the valence edge raised as spin–orbit coupling raises r²SCAN's. The code is our DFT code, but for the channel's lattice and spin–orbit shift and the glass's ε∞, which are VASP's.", "check_against_measurements": {"summary": "This method failed its check, against internal photoemission from one group on 12 channels and photoemission from seven groups on silicon. Between channels, a change in the insulator's conduction edge over the channel's valence edge was 0.68 eV off (root mean square), where 0.5 was allowed and predicting no change gives 0.70. A change of insulator was 0.69 eV off for electrons, against 0.64, and 0.87 for holes, against 0.92. Without silica, both were about twice as far off as predicting no change. Against internal photoemission, the conduction edges of insulators other than silica lay 0.5 eV too low on silicon, on average, and 0.5 eV too high on germanium. Barriers for holes were 0.7 eV too high on average, and Al₂O₃'s and HfO₂'s on silicon 0.9 to 2.3 eV too high. Nine of the alloy channels weren't compared, SiGe among them. The channel's gap, which the barrier for electrons subtracts, is unchecked, as are the density, the permittivity and the bonds.", "properties": {}}, "caveats": ["The potential feels no long-range field, and it sets where the ions near the interface end up, and so the interface's dipole. Melting eight pairs again in r²SCAN moved their mean barriers by up to 0.7 eV, and the standard errors leave that out.", "A stack has a gap if r²SCAN gives it over 0.3 eV at its one k-point. The others are averaged in, and the mean is unsound if they are the majority.", "By our own rule, a cell is partly crystallised if its cations' strongest Bragg peak is over half a perfect crystal's. Glassy ones have 0.15 to 0.4 of it, and some lie between.", "The hybrid's gaps of these glasses can miss those of real films by about 2 eV either way. Silica's is 9.9 eV against a measured 8.9 (Afanas'ev and Stesmans, 2000)."], "caution": "Some of these results are doubtful; see the notes after them.", "this_stack": {"electron_barrier_ev": 2.391, "hole_barrier_ev": 3.038, "r2scan_gap_at_one_k_point_ev": 0.579}, "mean_of_all_stacks": {"electron_barrier_ev": 2.315, "hole_barrier_ev": 3.113, "percent_with_a_gap": 90.0}, "partly_crystallised": false, "strongest_bragg_peak_of_the_cations": 0.305, "mean_atom_of_the_channel_faces": {"bonds_to_insulator_anions": 2.062, "bonds_to_insulator_cations": 0.0, "bonds_along_the_face": 0.0, "share_with_under_four_bonds": 0.0}, "largest_force_left_ev_angstrom": 0.107, "quench_ps": 13.8, "structure_from_learned_potential": {"lattice_angstrom": [[11.592, 0.0, 0.0], [0.0, 11.592, 0.0], [0.0, 0.0, 30.883]], "sites_fractional": [["Ge", 0.9988, 0.9653, 0.4655], ["Ge", 0.2863, 0.2819, 0.4757], ["Ge", 0.0435, 0.5103, 0.4758], ["Ge", 0.2368, 0.7229, 0.4785], ["Ge", 0.5294, 0.0154, 0.471], ["Ge", 0.7213, 0.2304, 0.4754], ["Ge", 0.4973, 0.4745, 0.467], ["Ge", 0.7654, 0.7787, 0.4836], ["Ge", 0.1442, 0.3804, 0.4249], ["Sn", 0.3723, 0.121, 0.4255], ["Ge", 0.1288, 0.8505, 0.4222], ["Sn", 0.3834, 0.6277, 0.4242], ["Ge", 0.6248, 0.3601, 0.4216], ["Sn", 0.8817, 0.1308, 0.4281], ["Ge", 0.6404, 0.8796, 0.4258], ["Sn", 0.8725, 0.6191, 0.4338], ["Ge", 0.0108, 0.2593, 0.3786], ["Ge", 0.2431, 0.9894, 0.3773], ["Ge", 0.9944, 0.7409, 0.3766], ["Ge", 0.2524, 0.5023, 0.3747], ["Ge", 0.4987, 0.2473, 0.3744], ["Ge", 0.7551, 0.0029, 0.3765], ["Ge", 0.512, 0.761, 0.3776], ["Ge", 0.7474, 0.4942, 0.379], ["Ge", 0.125, 0.125, 0.33], ["Ge", 0.375, 0.375, 0.33], ["Ge", 0.125, 0.625, 0.33], ["Ge", 0.375, 0.875, 0.33], ["Ge", 0.625, 0.125, 0.33], ["Ge", 0.875, 0.375, 0.33], ["Ge", 0.625, 0.625, 0.33], ["Ge", 0.875, 0.875, 0.33], ["Ge", 0.0041, 0.9959, 0.2846], ["Ge", 0.2459, 0.2541, 0.2846], ["Ge", 0.0041, 0.4959, 0.2846], ["Ge", 0.2459, 0.7541, 0.2846], ["Ge", 0.5041, 0.9959, 0.2846], ["Ge", 0.7459, 0.2541, 0.2846], ["Ge", 0.5041, 0.4959, 0.2846], ["Ge", 0.7459, 0.7541, 0.2846], ["Ge", 0.125, 0.375, 0.2361], ["Sn", 0.375, 0.125, 0.2361], ["Ge", 0.125, 0.875, 0.2361], ["Sn", 0.375, 0.625, 0.2361], ["Ge", 0.625, 0.375, 0.2361], ["Sn", 0.875, 0.125, 0.2361], ["Ge", 0.625, 0.875, 0.2361], ["Sn", 0.875, 0.625, 0.2361], ["Ge", 0.0041, 0.2541, 0.1877], ["Ge", 0.2459, 0.9959, 0.1877], ["Ge", 0.0041, 0.7541, 0.1877], ["Ge", 0.2459, 0.4959, 0.1877], ["Ge", 0.5041, 0.2541, 0.1877], ["Ge", 0.7459, 0.9959, 0.1877], ["Ge", 0.5041, 0.7541, 0.1877], ["Ge", 0.7459, 0.4959, 0.1877], ["Ge", 0.125, 0.125, 0.1423], ["Ge", 0.375, 0.375, 0.1423], ["Ge", 0.125, 0.625, 0.1423], ["Ge", 0.375, 0.875, 0.1423], ["Ge", 0.625, 0.125, 0.1423], ["Ge", 0.875, 0.375, 0.1423], ["Ge", 0.625, 0.625, 0.1423], ["Ge", 0.875, 0.875, 0.1423], ["Ge", 0.0115, 0.9911, 0.097], ["Ge", 0.2435, 0.2574, 0.0933], ["Ge", 0.0005, 0.506, 0.0956], ["Ge", 0.2546, 0.7425, 0.096], ["Ge", 0.4995, 0.0004, 0.092], ["Ge", 0.747, 0.2512, 0.0988], ["Ge", 0.5007, 0.5, 0.0933], ["Ge", 0.7388, 0.7582, 0.0938], ["Ge", 0.1207, 0.3877, 0.0462], ["Sn", 0.3699, 0.1328, 0.0401], ["Ge", 0.1316, 0.865, 0.05], ["Sn", 0.3562, 0.6064, 0.0374], ["Ge", 0.6294, 0.3701, 0.0505], ["Sn", 0.887, 0.1298, 0.052], ["Ge", 0.6183, 0.873, 0.0401], ["Sn", 0.8756, 0.6381, 0.045], ["Ge", 0.9773, 0.2814, 0.9987], ["Ge", 0.2497, 0.9746, 0.9979], ["Ge", 0.005, 0.7724, 0.9941], ["Ge", 0.233, 0.4454, 0.9773], ["Ge", 0.5351, 0.237, 0.9958], ["Ge", 0.7553, 0.0133, 0.999], ["Ge", 0.4667, 0.7712, 0.9875], ["Ge", 0.769, 0.4719, 0.0051], ["Zr", 0.4254, 0.6925, 0.7869], ["O", 0.4666, 0.3098, 0.6789], ["O", 0.5694, 0.1993, 0.7708], ["O", 0.4678, 0.9396, 0.5146], ["O", 0.336, 0.6364, 0.7306], ["Zr", 0.4021, 0.8765, 0.5679], ["O", 0.3629, 0.8889, 0.9649], ["O", 0.0351, 0.7216, 0.8695], ["Zr", 0.8047, 0.3376, 0.6683], ["O", 0.5641, 0.9832, 0.9025], ["Zr", 0.2062, 0.9637, 0.648], ["O", 0.3737, 0.5573, 0.8277], ["Zr", 0.6717, 0.6088, 0.9082], ["O", 0.1396, 0.04, 0.7148], ["O", 0.6991, 0.6572, 0.6234], ["O", 0.502, 0.8543, 0.7753], ["O", 0.4429, 0.0071, 0.8373], ["O", 0.2147, 0.6246, 0.8821], ["O", 0.8212, 0.0196, 0.7433], ["O", 0.7684, 0.3071, 0.5203], ["Zr", 0.6289, 0.5931, 0.5639], ["Zr", 0.5888, 0.8738, 0.8428], ["Zr", 0.6754, 0.841, 0.6056], ["Zr", 0.7029, 0.5924, 0.7929], ["O", 0.7177, 0.8377, 0.6699], ["O", 0.5773, 0.5581, 0.5037], ["O", 0.9129, 0.0395, 0.6673], ["O", 0.253, 0.3627, 0.6075], ["O", 0.5268, 0.7541, 0.5835], ["O", 0.8645, 0.3723, 0.9782], ["O", 0.6367, 0.1126, 0.988], ["O", 0.1441, 0.0194, 0.9601], ["O", 0.9732, 0.2584, 0.6697], ["O", 0.6986, 0.78, 0.892], ["O", 0.7253, 0.5142, 0.8552], ["Zr", 0.5216, 0.1245, 0.6461], ["O", 0.0936, 0.671, 0.9662], ["O", 0.8686, 0.0391, 0.5714], ["Zr", 0.4271, 0.1501, 0.8032], ["O", 0.306, 0.0116, 0.589], ["O", 0.8108, 0.2567, 0.6085], ["O", 0.6746, 0.2089, 0.6751], ["O", 0.0145, 0.477, 0.7094], ["O", 0.5877, 0.6959, 0.8249], ["O", 0.1984, 0.3167, 0.8631], ["O", 0.5509, 0.2574, 0.9392], ["Zr", 0.6529, 0.1253, 0.9166], ["O", 0.8947, 0.4549, 0.6297], ["O", 0.1869, 0.1547, 0.6464], ["O", 0.2837, 0.7669, 0.5317], ["O", 0.0826, 0.2409, 0.7476], ["Zr", 0.9685, 0.1213, 0.7244], ["O", 0.6776, 0.2302, 0.8669], ["O", 0.3947, 0.3825, 0.4939], ["O", 0.0746, 0.8679, 0.8016], ["O", 0.442, 0.3095, 0.8361], ["O", 0.5608, 0.4542, 0.5894], ["Zr", 0.388, 0.6158, 0.8958], ["O", 0.8761, 0.6221, 0.9149], ["O", 0.0773, 0.9839, 0.5132], ["O", 0.8931, 0.869, 0.4944], ["O", 0.7148, 0.7665, 0.5375], ["Zr", 0.8782, 0.3781, 0.5626], ["O", 0.1501, 0.6067, 0.5043], ["O", 0.9915, 0.0728, 0.7895], ["O", 0.0216, 0.2073, 0.9507], ["O", 0.4773, 0.539, 0.6716], ["O", 0.6857, 0.5326, 0.9639], ["Zr", 0.4228, 0.4142, 0.6238], ["Zr", 0.1894, 0.7852, 0.8455], ["Zr", 0.2436, 0.184, 0.7137], ["O", 0.99, 0.421, 0.5156], ["O", 0.5018, 0.7739, 0.6835], ["Zr", 0.0958, 0.1899, 0.8203], ["O", 0.3237, 0.1253, 0.9081], ["O", 0.2043, 0.5793, 0.6647], ["O", 0.0738, 0.9989, 0.603], ["Zr", 0.527, 0.4262, 0.7252], ["O", 0.0335, 0.285, 0.5882], ["O", 0.9136, 0.6769, 0.6688], ["Zr", 0.3684, 0.9673, 0.8979], ["Zr", 0.1886, 0.2337, 0.92], ["O", 0.2806, 0.3001, 0.9707], ["O", 0.7125, 0.9586, 0.8177], ["O", 0.3662, 0.0714, 0.7493], ["O", 0.8108, 0.0556, 0.943], ["O", 0.2774, 0.7935, 0.6161], ["O", 0.6909, 0.4638, 0.6937], ["O", 0.3908, 0.7795, 0.8631], ["O", 0.5286, 0.5053, 0.8905], ["O", 0.142, 0.4472, 0.7846], ["Zr", 0.0554, 0.5887, 0.9131], ["Zr", 0.1988, 0.651, 0.5804], ["O", 0.6243, 0.1206, 0.4941], ["O", 0.4355, 0.2264, 0.6007], ["Zr", 0.6019, 0.3784, 0.8508], ["Zr", 0.8751, 0.7828, 0.8845], ["Zr", 0.4441, 0.9277, 0.7201], ["O", 0.5085, 0.7058, 0.937], ["O", 0.842, 0.7592, 0.8199], ["Zr", 0.0912, 0.3921, 0.6406], ["O", 0.3739, 0.0573, 0.6699], ["O", 0.9423, 0.8265, 0.738], ["Zr", 0.9529, 0.1402, 0.6133], ["Zr", 0.1383, 0.8359, 0.7413], ["O", 0.9527, 0.8599, 0.9494], ["O", 0.0412, 0.7416, 0.5748], ["O", 0.1046, 0.6656, 0.7441], ["O", 0.2899, 0.8546, 0.6988], ["Zr", 0.2945, 0.4005, 0.8163], ["O", 0.8596, 0.8235, 0.6063], ["O", 0.0701, 0.536, 0.5973], ["O", 0.2104, 0.9192, 0.8815], ["O", 0.759, 0.6803, 0.7365], ["O", 0.2635, 0.2207, 0.7911], ["Zr", 0.9921, 0.0278, 0.9239], ["O", 0.9212, 0.9504, 0.8687], ["O", 0.0777, 0.8564, 0.6728], ["O", 0.8392, 0.2599, 0.7353], ["O", 0.6227, 0.4283, 0.7875], ["O", 0.3481, 0.5791, 0.602], ["O", 0.119, 0.4317, 0.9364], ["O", 0.0844, 0.1198, 0.8795], ["Zr", 0.8949, 0.8647, 0.6748], ["Zr", 0.3535, 0.6792, 0.6649], ["O", 0.8727, 0.5216, 0.7777], ["Zr", 0.2081, 0.5124, 0.7261], ["O", 0.2096, 0.3537, 0.6919], ["Zr", 0.6905, 0.1323, 0.734], ["Zr", 0.9713, 0.3802, 0.7674], ["Zr", 0.268, 0.1934, 0.5867], ["O", 0.2387, 0.2213, 0.5242], ["O", 0.5602, 0.9798, 0.6084], ["Zr", 0.913, 0.6344, 0.6052], ["Zr", 0.9783, 0.9097, 0.5605], ["Zr", 0.9363, 0.6346, 0.7317], ["O", 0.3643, 0.4178, 0.7538], ["O", 0.3335, 0.5357, 0.9508], ["O", 0.2729, 0.7883, 0.7862], ["O", 0.8073, 0.5466, 0.5598], ["O", 0.5558, 0.6039, 0.7478], ["O", 0.5808, 0.0256, 0.7025], ["Zr", 0.643, 0.6635, 0.6881], ["O", 0.9751, 0.3052, 0.8239], ["Zr", 0.8884, 0.9209, 0.7984]]}, "structure_after_r2scan": {"lattice_angstrom": [[11.592, 0.0, 0.0], [0.0, 11.592, 0.0], [0.0, 0.0, 30.883]], "sites_fractional": [["Ge", 0.9957, 0.9682, 0.4656], ["Ge", 0.2833, 0.286, 0.4764], ["Ge", 0.042, 0.5122, 0.4755], ["Ge", 0.2347, 0.7288, 0.4753], ["Ge", 0.5316, 0.0206, 0.4701], ["Ge", 0.7225, 0.2319, 0.4746], ["Ge", 0.4947, 0.475, 0.4657], ["Ge", 0.7663, 0.7824, 0.4828], ["Ge", 0.1438, 0.3839, 0.4253], ["Sn", 0.3718, 0.125, 0.4269], ["Ge", 0.1243, 0.8559, 0.4217], ["Sn", 0.3839, 0.6298, 0.4238], ["Ge", 0.6239, 0.3605, 0.4217], ["Sn", 0.8816, 0.1322, 0.4276], ["Ge", 0.641, 0.8828, 0.4261], ["Sn", 0.8715, 0.6211, 0.4345], ["Ge", 0.0117, 0.2608, 0.3778], ["Ge", 0.2447, 0.9922, 0.3769], ["Ge", 0.994, 0.7415, 0.376], ["Ge", 0.2526, 0.5033, 0.3743], ["Ge", 0.4987, 0.2477, 0.3741], ["Ge", 0.7553, 0.0032, 0.3757], ["Ge", 0.5132, 0.763, 0.3768], ["Ge", 0.7469, 0.494, 0.3784], ["Ge", 0.125, 0.125, 0.33], ["Ge", 0.375, 0.375, 0.33], ["Ge", 0.125, 0.625, 0.33], ["Ge", 0.375, 0.875, 0.33], ["Ge", 0.625, 0.125, 0.33], ["Ge", 0.875, 0.375, 0.33], ["Ge", 0.625, 0.625, 0.33], ["Ge", 0.875, 0.875, 0.33], ["Ge", 0.0041, 0.9959, 0.2846], ["Ge", 0.2459, 0.2541, 0.2846], ["Ge", 0.0041, 0.4959, 0.2846], ["Ge", 0.2459, 0.7541, 0.2846], ["Ge", 0.5041, 0.9959, 0.2846], ["Ge", 0.7459, 0.2541, 0.2846], ["Ge", 0.5041, 0.4959, 0.2846], ["Ge", 0.7459, 0.7541, 0.2846], ["Ge", 0.125, 0.375, 0.2361], ["Sn", 0.375, 0.125, 0.2361], ["Ge", 0.125, 0.875, 0.2361], ["Sn", 0.375, 0.625, 0.2361], ["Ge", 0.625, 0.375, 0.2361], ["Sn", 0.875, 0.125, 0.2361], ["Ge", 0.625, 0.875, 0.2361], ["Sn", 0.875, 0.625, 0.2361], ["Ge", 0.0041, 0.2541, 0.1877], ["Ge", 0.2459, 0.9959, 0.1877], ["Ge", 0.0041, 0.7541, 0.1877], ["Ge", 0.2459, 0.4959, 0.1877], ["Ge", 0.5041, 0.2541, 0.1877], ["Ge", 0.7459, 0.9959, 0.1877], ["Ge", 0.5041, 0.7541, 0.1877], ["Ge", 0.7459, 0.4959, 0.1877], ["Ge", 0.125, 0.125, 0.1423], ["Ge", 0.375, 0.375, 0.1423], ["Ge", 0.125, 0.625, 0.1423], ["Ge", 0.375, 0.875, 0.1423], ["Ge", 0.625, 0.125, 0.1423], ["Ge", 0.875, 0.375, 0.1423], ["Ge", 0.625, 0.625, 0.1423], ["Ge", 0.875, 0.875, 0.1423], ["Ge", 0.009, 0.9941, 0.0976], ["Ge", 0.2378, 0.2589, 0.0946], ["Ge", 0.9987, 0.5066, 0.096], ["Ge", 0.2527, 0.7435, 0.0959], ["Ge", 0.4983, 0.0007, 0.0925], ["Ge", 0.7458, 0.2506, 0.099], ["Ge", 0.4968, 0.5041, 0.0942], ["Ge", 0.7351, 0.7591, 0.0944], ["Ge", 0.1127, 0.3841, 0.0464], ["Sn", 0.3629, 0.1325, 0.0421], ["Ge", 0.1263, 0.8668, 0.0511], ["Sn", 0.3471, 0.6026, 0.0379], ["Ge", 0.623, 0.3703, 0.0529], ["Sn", 0.8822, 0.1277, 0.0511], ["Ge", 0.6105, 0.8706, 0.0398], ["Sn", 0.8692, 0.6368, 0.0455], ["Ge", 0.9645, 0.2823, 0.999], ["Ge", 0.2394, 0.9796, 0.9996], ["Ge", 0.9987, 0.7728, 0.997], ["Ge", 0.2211, 0.4434, 0.9791], ["Ge", 0.5267, 0.2375, 0.9997], ["Ge", 0.7432, 0.0148, 0.001], ["Ge", 0.4502, 0.7717, 0.9899], ["Ge", 0.757, 0.4731, 0.0068], ["Zr", 0.4067, 0.6972, 0.7881], ["O", 0.4539, 0.3257, 0.6814], ["O", 0.5541, 0.2024, 0.7728], ["O", 0.4675, 0.9451, 0.5139], ["O", 0.3201, 0.6374, 0.7322], ["Zr", 0.397, 0.8838, 0.5657], ["O", 0.349, 0.8915, 0.9667], ["O", 0.0121, 0.7119, 0.8679], ["Zr", 0.7923, 0.3452, 0.6693], ["O", 0.5436, 0.9831, 0.9038], ["Zr", 0.2047, 0.9588, 0.6461], ["O", 0.3532, 0.5611, 0.8299], ["Zr", 0.6544, 0.6094, 0.9109], ["O", 0.111, 0.042, 0.7249], ["O", 0.6923, 0.6586, 0.6225], ["O", 0.4822, 0.8575, 0.776], ["O", 0.4227, 0.009, 0.8374], ["O", 0.1969, 0.6308, 0.8855], ["O", 0.7987, 0.0281, 0.7464], ["O", 0.7754, 0.3088, 0.5191], ["Zr", 0.622, 0.5931, 0.5632], ["Zr", 0.5688, 0.8767, 0.8441], ["Zr", 0.6717, 0.8416, 0.6021], ["Zr", 0.6871, 0.6031, 0.7941], ["O", 0.7052, 0.8398, 0.6675], ["O", 0.5752, 0.5568, 0.5032], ["O", 0.8971, 0.0418, 0.6699], ["O", 0.2396, 0.364, 0.6127], ["O", 0.5219, 0.7568, 0.5809], ["O", 0.8491, 0.3713, 0.98], ["O", 0.6228, 0.1107, 0.9903], ["O", 0.1374, 0.0357, 0.9624], ["O", 0.9593, 0.2586, 0.6728], ["O", 0.6813, 0.7789, 0.894], ["O", 0.7084, 0.5196, 0.8567], ["Zr", 0.5158, 0.115, 0.6419], ["O", 0.0831, 0.6715, 0.9678], ["O", 0.857, 0.0395, 0.5745], ["Zr", 0.4089, 0.1504, 0.8024], ["O", 0.2929, 0.0153, 0.5849], ["O", 0.8048, 0.2668, 0.6084], ["O", 0.6645, 0.2144, 0.6733], ["O", 0.9939, 0.4795, 0.7135], ["O", 0.5668, 0.6996, 0.8265], ["O", 0.1818, 0.3149, 0.8668], ["O", 0.5352, 0.2566, 0.9432], ["Zr", 0.6337, 0.1255, 0.9184], ["O", 0.8951, 0.4586, 0.6311], ["O", 0.2008, 0.1435, 0.6553], ["O", 0.2822, 0.7743, 0.5288], ["O", 0.0572, 0.2465, 0.7531], ["Zr", 0.9468, 0.1241, 0.7279], ["O", 0.6581, 0.2341, 0.8699], ["O", 0.3904, 0.3882, 0.4938], ["O", 0.0528, 0.8718, 0.8036], ["O", 0.4261, 0.3094, 0.8364], ["O", 0.5448, 0.4605, 0.5896], ["Zr", 0.3714, 0.6181, 0.8973], ["O", 0.8593, 0.6264, 0.9196], ["O", 0.0709, 0.9938, 0.5137], ["O", 0.8905, 0.8745, 0.4957], ["O", 0.714, 0.7646, 0.5364], ["Zr", 0.8793, 0.3818, 0.5622], ["O", 0.1484, 0.6136, 0.5028], ["O", 0.9628, 0.0797, 0.7948], ["O", 0.0021, 0.2064, 0.9508], ["O", 0.4641, 0.548, 0.6718], ["O", 0.6684, 0.5318, 0.9667], ["Zr", 0.4098, 0.4152, 0.6257], ["Zr", 0.1651, 0.7853, 0.8472], ["Zr", 0.2132, 0.1895, 0.7209], ["O", 0.9987, 0.4246, 0.5178], ["O", 0.4843, 0.7753, 0.683], ["Zr", 0.0728, 0.1961, 0.8239], ["O", 0.3092, 0.1218, 0.9077], ["O", 0.1878, 0.5674, 0.6686], ["O", 0.0689, 0.0177, 0.6034], ["Zr", 0.5084, 0.4372, 0.7273], ["O", 0.0365, 0.28, 0.5925], ["O", 0.9061, 0.6795, 0.669], ["Zr", 0.3494, 0.9618, 0.8984], ["Zr", 0.1761, 0.2247, 0.9231], ["O", 0.2651, 0.2962, 0.9726], ["O", 0.6958, 0.9611, 0.8218], ["O", 0.3534, 0.0834, 0.744], ["O", 0.7923, 0.0509, 0.9443], ["O", 0.2672, 0.7965, 0.6152], ["O", 0.6777, 0.4698, 0.6936], ["O", 0.3741, 0.7858, 0.8651], ["O", 0.5124, 0.5073, 0.8911], ["O", 0.1236, 0.4489, 0.7892], ["Zr", 0.0387, 0.5872, 0.9159], ["Zr", 0.1901, 0.659, 0.5747], ["O", 0.6254, 0.1244, 0.4948], ["O", 0.4158, 0.2251, 0.605], ["Zr", 0.5864, 0.3823, 0.8508], ["Zr", 0.8565, 0.7796, 0.8846], ["Zr", 0.4336, 0.9272, 0.7173], ["O", 0.4914, 0.7056, 0.9396], ["O", 0.8173, 0.759, 0.8202], ["Zr", 0.0814, 0.4062, 0.6443], ["O", 0.3841, 0.0138, 0.6603], ["O", 0.9247, 0.8334, 0.7383], ["Zr", 0.9368, 0.1451, 0.6167], ["Zr", 0.1203, 0.8449, 0.743], ["O", 0.9447, 0.8617, 0.9533], ["O", 0.0368, 0.7509, 0.5744], ["O", 0.0883, 0.6713, 0.745], ["O", 0.2713, 0.8555, 0.7014], ["Zr", 0.2773, 0.4012, 0.8203], ["O", 0.8556, 0.8252, 0.606], ["O", 0.0648, 0.5453, 0.5969], ["O", 0.1865, 0.9129, 0.8869], ["O", 0.743, 0.6838, 0.7356], ["O", 0.2428, 0.2185, 0.7941], ["Zr", 0.9759, 0.0253, 0.9255], ["O", 0.9044, 0.9463, 0.8715], ["O", 0.065, 0.8644, 0.6722], ["O", 0.8194, 0.27, 0.7373], ["O", 0.607, 0.4359, 0.7881], ["O", 0.3271, 0.5825, 0.6044], ["O", 0.0994, 0.4342, 0.9413], ["O", 0.0678, 0.116, 0.8811], ["Zr", 0.8844, 0.8665, 0.6738], ["Zr", 0.3337, 0.6775, 0.6658], ["O", 0.8564, 0.5319, 0.7807], ["Zr", 0.1911, 0.5146, 0.7312], ["O", 0.1866, 0.3543, 0.6972], ["Zr", 0.6727, 0.143, 0.7338], ["Zr", 0.9471, 0.3862, 0.7713], ["Zr", 0.2423, 0.1964, 0.5889], ["O", 0.2369, 0.232, 0.5262], ["O", 0.5638, 0.9838, 0.6029], ["Zr", 0.9074, 0.6384, 0.6053], ["Zr", 0.9743, 0.92, 0.5611], ["Zr", 0.9206, 0.6395, 0.7327], ["O", 0.3462, 0.4203, 0.7574], ["O", 0.3199, 0.5242, 0.9481], ["O", 0.252, 0.7901, 0.7888], ["O", 0.8031, 0.5445, 0.5609], ["O", 0.5408, 0.6129, 0.7487], ["O", 0.5693, 0.0321, 0.7024], ["Zr", 0.6286, 0.6666, 0.6866], ["O", 0.9523, 0.3122, 0.8281], ["Zr", 0.868, 0.9256, 0.7996]]}, "definitions": "The barrier for holes is the channel's valence edge less the insulator's, and that for electrons is the insulator's conduction edge less the channel's. By our own rule, the glass's valence edge passes over one filled level for every 20 anions, which in oxides usually puts it 0.2 to 0.7 eV under the highest, and with nitrogen can put it further. Its conduction edge passes over up to as many empty levels that are spread over fewer than ten atoms.", "notes_on_the_results": {"caveats": ["The channel has next to no gap in this calculation, and any that the real one has would lower the barrier for electrons."]}, "run_times": ["r²SCAN and HSE06 on the channel's crystal in our DFT code (8 atoms): 55 s on 16 vCPUs (Intel Xeon).", "melt, quench and vibrations of the glass with PET-MAD, 6 runs (99 atoms): 888 to 1,535 s each on 4 vCPUs (AMD EPYC, Intel Xeon).", "r²SCAN relaxation of the glass in our DFT code, 6 runs (99 atoms): 70 to 394 s each on 16 vCPUs (AMD EPYC, Intel Xeon).", "levels of the glass in our DFT code, once with HSE06 and twice with dielectric-dependent PBE0, 6 runs (99 atoms): 195 to 486 s each on 16 vCPUs (AMD EPYC, Intel Xeon).", "melt and quench of the insulator on the channel with PET-MAD, 10 runs (233 atoms): 625 to 1,670 s each on 16 vCPUs (AMD EPYC, Intel Xeon).", "r²SCAN relaxation of the stack in our DFT code, 10 runs (233 atoms): 203 to 635 s each on 16 vCPUs (AMD EPYC, Intel Xeon)."]}